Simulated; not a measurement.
{"material": "amorphous Al₄₉Si₁₉La₁₈Hf₁₄ oxynitride with 23% N", "family": "amorphous high-κ oxides", "design": {"base": "Al", "second": "Hf", "second_percent": 14, "third": "La", "third_percent": 18, "fourth": "Si", "fourth_percent": 19, "nitrogen": 23}, "nominal_atomic_percent": {"Al": 19.65, "Hf": 5.62, "La": 7.22, "N": 13.78, "O": 46.12, "Si": 7.62}, "method": "One cell of this glass, which learned potentials quenched from the melt and DFT then relaxed. One cell's values scatter about the glass's. Springs kept the hot anions from pairing. So fast a quench leaves more disorder than a real glass has, and the composition may really crystallise or unmix. VASP then calculated the cells in r²SCAN+rVV10 at one k-point, without spin. A cell counts as relaxed if no force is over 0.15 eV/Å. A learned potential proposes how the ions follow a strain or a field, and directions in which it slides are pinned. That can leave one cell's modulus a fifth too high. The moduli are Voigt's averages, an upper bound. Neighbours are counted within 1.32 times the cation's usual distance to its three nearest anions, and their means are over the cations. The mean bond length averages each kind of bond's median. The formation energy is from the elements' crystals and molecules, whose runs had their own cutoff and k-meshes, with no correction. ε∞ and the Born charges are plain r²SCAN's. The spectrum is VASP's r²SCAN+U, with a U of 3 eV on La's 4f shell, in Dudarev's form. It is of independent electrons on a 2×2×2 mesh, with the empty bands raised by HSE06's shift from r²SCAN+U's levels. Tauc's line is fitted where α is 30,000 to 200,000 per cm, and no gap is given where it ends well below the cells' lowest transitions. The index is at 633 nm, from ε∞ in a finite field, with that spectrum's dispersion.", "check_against_measurements": {"summary": "Against measurements on dense films and bulk glasses of oxides and oxynitrides, this method's mean error, and its root-mean-square error in a change, were: density 1% low and 5% (45 cases); Young's modulus 18% low and 21% (29 cases); index 1% high and 3% (34 cases); dielectric constant κ 3% low and 37% (76 cases); Tauc gap 13% low and 23% (31 cases, and 1 with no value). Over amorphous materials of all sorts, they were 1% high and 2% for 50 bond lengths, and 1% high and 13% for 53 coordination numbers. No formation energy or thermal conductivity was compared. Those cases had no U on La, so the Tauc gap and the index with it haven't been compared with measurements.", "properties": {"density": {"bar": "met", "least_change_taken_as_resolved": "12%"}, "Young's modulus": {"bar": "missed, with an error in a change of 21% (23% among films), against a bar of 11% and 64% for predicting no change", "least_change_taken_as_resolved": "26%"}, "refractive index": {"bar": "missed, with an error in a change of 4.1% among films, against a bar of 3.5% and 19% for predicting no change", "least_change_taken_as_resolved": "7%"}, "dielectric constant κ": {"bar": "missed, with an error in a change of 37% (45% among films), against a bar of 15% and 90% for predicting no change", "least_change_taken_as_resolved": "57%"}, "Tauc gap": {"bar": "missed, with an error in a change of 23%, against a bar of 9% and 39% for predicting no change", "least_change_taken_as_resolved": "26%"}, "mean bond length": {"bar": "missed, with an error in a change of 2.7% among films, against a bar of 2% and 22% for predicting no change", "least_change_taken_as_resolved": "4%"}, "mean coordination number": {"bar": "missed, with an error in a change of 13% (15% among films), against a bar of 10% and 69% for predicting no change", "least_change_taken_as_resolved": "17%"}}}, "atoms_in_the_cell": {"Al": 19, "Hf": 6, "La": 7, "N": 14, "O": 46, "Si": 8}, "density_g_per_cm3": 5.026, "youngs_modulus_gpa": 144.054, "mean_coordination": 5.175, "mean_bond_length_angstrom": 2.047, "formation_energy_ev_per_atom": -2.867, "static_dielectric_constant": 14.297, "refractive_index": 1.937, "tauc_gap_ev": 4.633, "bulk_modulus_gpa": 118.687, "shear_modulus_gpa": 55.503, "electronic_dielectric_constant": 3.651, "hse06_gap_between_levels_at_gamma_ev": 4.646, "failures": [], "structure_from_the_learned_potential": {"cubic_cell_side_angstrom": 10.724, "positions_angstrom": {"Al": [[2.283, 4.092, 10.656], [1.24, 2.931, 5.22], [9.414, 6.753, 8.135], [4.986, 4.414, 0.344], [4.032, 3.722, 8.552], [5.352, 0.156, 4.012], [8.47, 9.93, 4.045], [7.02, 4.444, 7.051], [7.191, 6.305, 9.33], [10.576, 1.173, 3.927], [7.433, 2.134, 4.504], [2.335, 0.153, 5.765], [7.541, 4.019, 2.146], [10.367, 8.983, 10.538], [5.258, 7.391, 1.071], [7.969, 6.797, 3.388], [4.79, 1.929, 6.449], [8.723, 3.809, 9.625], [0.963, 9.719, 2.548]], "Hf": [[2.199, 0.905, 8.856], [4.326, 10.156, 0.717], [2.338, 7.33, 1.768], [0.082, 8.017, 4.947], [0.855, 8.981, 7.867], [9.608, 4.476, 5.267]], "La": [[3.825, 8.087, 4.837], [7.392, 8.233, 6.477], [9.049, 1.333, 1.03], [4.399, 7.264, 8.616], [10.654, 4.845, 2.069], [2.553, 1.845, 2.177], [9.239, 1.379, 7.422]], "N": [[4.281, 6.918, 2.556], [7.522, 1.142, 9.945], [1.558, 1.25, 4.571], [5.781, 9.707, 9.622], [4.852, 3.745, 6.866], [2.195, 3.152, 8.874], [5.58, 1.112, 7.883], [10.076, 8.093, 6.835], [7.573, 3.205, 8.31], [5.974, 4.821, 1.88], [8.567, 9.494, 10.648], [10.505, 3.14, 3.899], [0.086, 3.324, 6.639], [10.57, 7.619, 9.391]], "O": [[3.826, 5.066, 9.699], [5.754, 1.657, 4.925], [8.483, 5.101, 3.273], [3.573, 3.654, 1.056], [10.59, 6.084, 4.589], [0.654, 10.24, 9.665], [1.832, 9.047, 6.001], [6.369, 6.611, 4.082], [4.663, 4.675, 4.288], [3.797, 8.1, 0.266], [10.236, 2.965, 9.177], [8.239, 10.163, 2.341], [3.855, 6.258, 6.297], [7.897, 7.685, 8.59], [8.575, 5.632, 6.766], [6.147, 8.879, 1.383], [1.595, 5.875, 0.015], [6.722, 9.855, 4.527], [2.142, 7.377, 8.431], [3.143, 1.34, 6.868], [8.224, 7.459, 1.794], [8.805, 0.909, 4.786], [8.708, 8.093, 4.382], [2.636, 9.933, 1.86], [1.719, 8.257, 3.535], [8.752, 5.531, 9.475], [0.844, 0.311, 7.322], [3.373, 10.013, 8.477], [8.523, 3.69, 0.676], [3.886, 10.378, 4.852], [5.34, 3.098, 9.759], [6.225, 5.812, 7.922], [2.512, 4.058, 5.472], [0.43, 8.514, 1.322], [7.607, 2.394, 2.798], [5.212, 9.049, 7.036], [8.034, 10.172, 7.928], [0.297, 0.666, 2.188], [3.273, 0.925, 10.592], [10.402, 9.871, 4.008], [5.933, 6.398, 10.512], [4.935, 0.485, 2.32], [1.836, 5.705, 2.58], [1.037, 3.213, 0.875], [7.745, 3.484, 5.584], [0.517, 5.321, 8.371]], "Si": [[1.083, 6.529, 9.339], [3.936, 4.718, 5.75], [5.018, 10.237, 8.195], [7.459, 10.189, 9.492], [5.286, 5.67, 3.18], [7.79, 8.952, 1.337], [0.67, 3.678, 8.184], [6.477, 2.095, 9.005]]}}, "structure_relaxed_by_dft": {"cubic_cell_side_angstrom": 10.705, "positions_angstrom": {"Al": [[2.281, 4.096, 10.644], [1.224, 2.918, 5.207], [9.395, 6.758, 8.127], [4.981, 4.42, 0.346], [4.024, 3.713, 8.543], [5.339, 0.155, 4.005], [8.447, 9.91, 4.046], [6.972, 4.438, 7.019], [7.174, 6.287, 9.301], [10.551, 1.173, 3.917], [7.413, 2.137, 4.481], [2.307, 0.157, 5.778], [7.531, 4.018, 2.135], [10.356, 8.975, 10.534], [5.266, 7.359, 1.078], [7.959, 6.79, 3.387], [4.771, 1.926, 6.424], [8.717, 3.804, 9.601], [0.967, 9.703, 2.563]], "Hf": [[2.189, 0.898, 8.852], [4.336, 10.116, 0.703], [2.342, 7.34, 1.759], [0.088, 8.004, 4.935], [0.849, 8.963, 7.855], [9.576, 4.485, 5.269]], "La": [[3.826, 8.087, 4.836], [7.36, 8.15, 6.45], [9.04, 1.33, 1.01], [4.384, 7.272, 8.611], [10.657, 4.815, 2.106], [2.567, 1.823, 2.163], [9.192, 1.379, 7.387]], "N": [[4.285, 6.925, 2.568], [7.543, 1.133, 9.876], [1.556, 1.242, 4.552], [5.78, 9.69, 9.587], [4.854, 3.746, 6.857], [2.193, 3.149, 8.861], [5.574, 1.121, 7.857], [10.063, 8.058, 6.823], [7.558, 3.222, 8.285], [5.967, 4.843, 1.882], [8.559, 9.487, 10.628], [10.474, 3.127, 3.907], [0.079, 3.315, 6.632], [10.549, 7.611, 9.386]], "O": [[3.808, 5.056, 9.686], [5.739, 1.657, 4.907], [8.458, 5.091, 3.276], [3.572, 3.656, 1.064], [10.563, 6.074, 4.565], [0.653, 10.233, 9.654], [1.831, 9.029, 6.005], [6.366, 6.611, 4.111], [4.672, 4.669, 4.298], [3.804, 8.07, 0.265], [10.214, 2.929, 9.165], [8.228, 10.151, 2.343], [3.82, 6.252, 6.295], [7.873, 7.686, 8.594], [8.547, 5.639, 6.745], [6.14, 8.866, 1.357], [1.597, 5.872, 0.028], [6.692, 9.814, 4.51], [2.134, 7.352, 8.415], [3.134, 1.34, 6.874], [8.206, 7.449, 1.795], [8.771, 0.908, 4.771], [8.704, 8.083, 4.377], [2.639, 9.895, 1.857], [1.722, 8.25, 3.541], [8.736, 5.523, 9.447], [0.842, 0.302, 7.296], [3.375, 9.989, 8.463], [8.507, 3.685, 0.665], [3.872, 10.376, 4.854], [5.342, 3.097, 9.749], [6.205, 5.835, 7.877], [2.507, 4.031, 5.462], [0.428, 8.499, 1.337], [7.593, 2.395, 2.78], [5.209, 9.025, 7.01], [8.047, 10.131, 7.882], [0.289, 0.659, 2.173], [3.273, 0.917, 10.572], [10.382, 9.866, 4.01], [5.912, 6.362, 10.482], [4.933, 0.474, 2.307], [1.849, 5.715, 2.59], [1.036, 3.2, 0.871], [7.721, 3.477, 5.573], [0.508, 5.297, 8.379]], "Si": [[1.076, 6.515, 9.332], [3.921, 4.711, 5.75], [5.017, 10.226, 8.164], [7.463, 10.151, 9.448], [5.281, 5.674, 3.191], [7.785, 8.945, 1.332], [0.668, 3.656, 8.177], [6.476, 2.097, 8.975]]}}, "run_times": ["melt and quench on the learned potential PET-MAD-S 1.6 (with VASP's single points, to correct its pressure), 6 runs (97 to 102 atoms): 3,932 to 7,378 s each on 4 vCPUs (AMD EPYC, Intel Xeon).", "r²SCAN+rVV10 relaxation in VASP, 6 runs (97 to 102 atoms): 368 to 960 s each on 16 vCPUs (AMD EPYC).", "r²SCAN response to a field in VASP, 4 runs (97 to 102 atoms): 1,752 to 2,486 s each on 16 vCPUs (AMD EPYC).", "r²SCAN+rVV10 force constants in VASP, 4 runs (97 to 102 atoms): 384 to 1,137 s each on 16 vCPUs (AMD EPYC).", "r²SCAN+rVV10 elastic constants in VASP, 5 runs (97 to 102 atoms): 1,009 to 2,526 s each on 16 vCPUs (AMD EPYC).", "HSE06 levels in VASP, 4 runs (97 to 102 atoms): 143 to 265 s each on 16 vCPUs (AMD EPYC, Intel Xeon).", "r²SCAN+rVV10 elastic constants in VASP, with no result: 1,313 s on 16 vCPUs (AMD EPYC).", "r²SCAN+U levels in VASP, 4 runs (97 to 102 atoms): 159 to 259 s each on 4 vCPUs (AMD EPYC, Intel Xeon).", "r²SCAN+U optical spectrum in VASP, 4 runs (97 to 102 atoms): 366 to 961 s each on 16 vCPUs (AMD EPYC)."]}